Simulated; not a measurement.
{"formula": "SrRhPdBi2", "space_group": "P2_1/m", "property": "electric field gradients and quadrupole couplings", "method": {"name": "r²SCAN+rVV10", "program": "our DFT code", "known_error": "In our tests on 74 crystals, 83 quadrupole couplings of various elements lay typically 10% from the measured ones, and within 25% four times in five, though small ones can be far off."}, "notes": ["The gradients are for atoms at rest. Vzz is the tensor's principal value of largest size. A coupling is the size of eQVzz/h, for the isotope's tabulated quadrupole moment Q (Stone, IAEA, INDC(NDS)-0833, 2021, and for Bi arXiv:2503.19488). A site's number counts its element's sites in the structure's order. The gradients are calculated with harder PAW data than usual, which can change the gradients at elements other than Bi by about a tenth.", "Spin–orbit coupling is left out, which can move the gradients at and beside Bi. In our tests it moved some heavy elements' by next to nothing, and Bi's in Bi₂Se₃ by over half.", "The gradient at Pd is what is left of large parts that cancel. In our repeats of gradients over 0.3 × 10²¹ V/m² that passed our other checks, our DFT code's and VASP's sizes differed by over a quarter at 3 of 36 sites of Pd and 12 of 55 of Pt."], "caution": "Some of these results are doubtful; see the notes after them.", "structure": {"cell": {"a": 4.847, "b": 4.697, "c": 10.801, "beta": 92.15}, "sites": [["Sr", "2e", 0.2371, 0.25, 0.2377], ["Rh", "2e", 0.8091, 0.25, 1.0014], ["Pd", "2e", 0.26, 0.25, 0.6358], ["Bi", "2e", 0.2913, 0.25, 0.8866], ["Bi", "2e", 0.7503, 0.25, 0.5031]], "relaxed_in": "r²SCAN+rVV10", "starting_structure": "a calculated one, made by putting other elements into a structure from the Materials Project or the Crystallography Open Database and relaxing it with the learned potential PET-OMat"}, "values": {"sites": {"Sr": {"Vzz_1e21_V_per_m2": -2.29, "asymmetry": 0.69, "isotope": "87Sr", "quadrupole_coupling_size_MHz": 16.9, "highest_NQR_line_MHz": 2.71}, "Rh": {"Vzz_1e21_V_per_m2": -2.51, "asymmetry": 0.89}, "Pd": {"Vzz_1e21_V_per_m2": -1.54, "asymmetry": 0.81, "isotope": "105Pd", "quadrupole_coupling_size_MHz": 24.6, "highest_NQR_line_MHz": 6.73}, "Bi1": {"Vzz_1e21_V_per_m2": 16.3, "asymmetry": 0.02, "Vzz_axis": "at 71° to its shortest bond (to Rh)", "isotope": "209Bi", "quadrupole_coupling_size_MHz": 166, "highest_NQR_line_MHz": 27.7}, "Bi2": {"Vzz_1e21_V_per_m2": -43.8, "asymmetry": 0.23, "Vzz_axis": "along c", "isotope": "209Bi", "quadrupole_coupling_size_MHz": 446, "highest_NQR_line_MHz": 74.1}}}, "ground_state": {"method": "r²SCAN+rVV10", "program": "our DFT code", "energy_above_hull_meV_per_atom": 27, "magnetic_order": "none"}, "notes_on_the_results": {"notes": ["By Löwdin's projections, Bi1's p orbital along the axis of Vzz holds 1.10 electrons, and the two across it 1.13 each on average; Bi2's p orbital along the axis of Vzz holds 1.28 electrons, and the two across it 1.02 each on average. These counts move charge from anions to cations, so they compare only between sites with like neighbours, and to about 0.03 electron. In our tests such counts followed large changes of a gradient, but not always those of about 10%.", "At Sr, Rh and Pd, a coarser mesh of k-points may change the gradient by up to a quarter, or by 0.04 × 10²¹ V/m² where it is small.", "Where the asymmetry is near 1, Vzz's sign and axis say little."]}, "run_times": {"this_property": ["Our DFT code, r²SCAN+rVV10 single point with electric field gradients, 2 runs (10 atoms, 800 eV cutoff): 69 s (756 k-points) and 2.2 min (1,620 k-points) on 16 vCPUs (AMD EPYC).", "Our DFT code, r²SCAN+rVV10 single point (10 atoms, 360 k-points): 20 s on 16 vCPUs (AMD EPYC).", "Together these used 58 vCPU-minutes."]}}